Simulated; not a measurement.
{"formula": "BeF2", "space_group": "P6_222", "property": "Seebeck coefficient against doping and temperature", "of": {"carriers": "holes"}, "method": {"name": "Boltzmann equation at a constant relaxation time, on r²SCAN's bands with spin–orbit coupling", "program": "The DFT code and BoltzTraP2 26.3.1", "known_error": "In our only tests with gaps over 1 eV in r²SCAN, on three oxides and TiCoSb, whose gaps reach 2.2 eV, it fell short of all 14 measured coefficients, typically by a third."}, "notes": ["BoltzTraP2 interpolated the bands from 53 k-points that symmetry leaves distinct, and misses further points near the edges by about 2 meV.", "Each mass is that of one parabolic band with as many holes and the same conductivity or Seebeck coefficient.", "The values without an axis are for grains of all orientations side by side.", "While one sign of carrier conducts, the coefficient depends on how the relaxation time changes with energy, and not on its length. The second set of values has scattering in proportion to the density of states, which in doped crystals missed measurements by more, nearly always falling short, and sometimes had the wrong sign.", "Doping only moves the Fermi level in the static crystal's bands, which is crude at 10²¹ per cm³. Phonon drag and polarons are left out, and whether the crystal can be so doped or so heated isn't calculated.", "The remaining notes are on the crystal's structure and ground state.", "A real form can lie above another if it is made at high pressure or temperature. DFT can also misrank two forms, as r²SCAN puts rutile above anatase, and hcp Co above bcc.", "The gap of a halide in r²SCAN is typically 25 to 35% too narrow, by our tests."], "caution": "Some of these results are doubtful; see the notes after them.", "structure": {"cell": {"a": 4.862, "c": 5.33}, "sites": [["Be", "3c", 0.5, 0, 0], ["F", "6j", 0.2093, 0.4186, 0.5]], "relaxed_in": "r²SCAN", "starting_structure": "a calculated one from the Materials Project"}, "values": {"net_doping_per_cm3": [1e+18, 1e+19, 1e+20, 1e+21], "seebeck_coefficient_microvolt_per_K": {"300 K": [852, 653, 455, 258], "600 K": [896, 697, 499, 300], "900 K": [917, 719, 521, 321]}, "seebeck_coefficient_with_scattering_by_density_of_states_microvolt_per_K": {"300 K": [825, 627, 430, 244], "600 K": [900, 702, 503, 306], "900 K": [921, 723, 524, 326]}, "seebeck_coefficient_by_axis_microvolt_per_K": {"a": {"300 K": [851, 652, 454, 259], "600 K": [903, 704, 506, 307], "900 K": [924, 726, 527, 328]}, "c": {"300 K": [852, 654, 456, 258], "600 K": [889, 690, 492, 292], "900 K": [910, 712, 514, 314]}}, "conductivity_over_relaxation_time_1e18_per_ohm_m_s": {"300 K": [0.003, 0.03, 0.3, 2.9], "600 K": [0.0024, 0.023, 0.23, 2.3], "900 K": [0.0019, 0.019, 0.19, 1.9]}, "conductivity_over_relaxation_time_by_axis_1e18_per_ohm_m_s": {"a": {"300 K": [0.0021, 0.021, 0.21, 2.1], "600 K": [0.0017, 0.017, 0.17, 1.7], "900 K": [0.0015, 0.015, 0.15, 1.4]}, "c": {"300 K": [0.0048, 0.048, 0.48, 4.7], "600 K": [0.0036, 0.036, 0.36, 3.5], "900 K": [0.0029, 0.029, 0.29, 2.8]}}, "fermi_level_below_the_valence_band_top_eV": {"300 K": [-0.2, -0.14, -0.08, -0.02], "600 K": [-0.45, -0.33, -0.21, -0.08], "900 K": [-0.7, -0.53, -0.35, -0.16]}, "conductivity_mass_in_electron_masses": {"300 K": [9.3, 9.3, 9.3, 9.6], "600 K": [12, 12, 12, 12], "900 K": [14, 15, 15, 15]}, "seebeck_mass_in_electron_masses": {"300 K": [16, 16, 16, 16], "600 K": [11, 11, 11, 11], "900 K": [8.9, 8.9, 8.9, 8.7]}, "highest_power_factor_over_relaxation_time_1e10_W_per_m_K2_s": {"300 K": 20, "600 K": 21, "900 K": 20}, "doping_at_that_power_factor_per_cm3": {"300 K": 1e+21, "600 K": 1e+21, "900 K": 1e+21}, "seebeck_coefficient_at_that_power_factor_microvolt_per_K": {"300 K": 258, "600 K": 300, "900 K": 321}, "gap_of_these_bands_eV": 8.96}, "ground_state": {"method": "r²SCAN", "program": "dft", "energy_above_hull_meV_per_atom": 10, "magnetic_order": "none"}, "notes_on_the_results": {"notes": ["The holes are so heavy that they may hop rather than move in bands, which the calculation assumes.", "The bands have a gap of 8.96 eV, against a gap of 8.96 eV without spin–orbit coupling.", "Within 0.3 eV of their top, the valence bands have maxima at M (3 valleys), at A (one valley, shared by 2 bands), at a point near k = (0.15, 0, 0) (one valley, in one spin–orbit branch, 0.22 eV lower) and at A (one valley, 0.24 eV lower). Here k is in the reciprocal axes of the conventional cell. Valleys with a barrier of under 15 meV between them count as one. Where the coupling parts the spins, a valley that is named for a point may lie beside it.", "The highest power factor is sought among the dopings of 10¹⁷ to 10²¹ per cm³ that give the coefficient the carriers' own sign, and leave the Fermi level within 0.5 eV of the gap. At 300, 600 and 900 K it is still rising at one of those limits.", "The remaining notes are on the crystal's structure and ground state.", "The crystal lies 10 meV per atom above another structure of this formula, a measured one (COD 4324085) in space group P3_121."]}, "run_times": {"this_property": ["r²SCAN+SOC single point with band energies, 2 runs (9 atoms, 5×5×5 k-mesh): 7 s (bands at 40 k-points) and 7 s (bands at 53 k-points) on 16 vCPUs.", "BoltzTraP2, band interpolation and Boltzmann transport (9 atoms, 18 bands, 53 irreducible k-points): 9 s on 4 vCPUs (AMD EPYC).", "BoltzTraP2, band interpolation and search for valleys (9 atoms, 18 bands, 53 irreducible k-points): 2 s on 4 vCPUs (AMD EPYC).", "Together these used 4.5 vCPU-minutes."]}}